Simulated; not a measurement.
{"fragment": "SiH2I2", "formula": "SiH2I2", "covered_by": "Rh*, 32 in the cell, or 20.2 a nm²", "face": "MnP-type RhSi(011)", "about": "Part of a network of reactions for the thermal atomic layer deposition of RhSi on itself. The slab was cut from the crystal at rev-vdW-DF2's lattice (a = 5.570, b = 3.107, c = 6.393 Å), and is 7.0 Å thick, with its lowest 50% of atoms held and Si outermost. In rev-vdW-DF2 it had the lowest surface energy of 38 endings of 9 low-index faces that aren't polar, each in its smallest cell, at chemical potentials midway between those of the film's equilibria with its two neighbouring solids. In rev-vdW-DF2's tests of this slab with Cl, CO and an adatom, a finer k-mesh than the energies' moved an energy of adsorption by up to 0.02 eV (1.2%), and more held layers by 0.05 eV (3.8%), where the percentages are of those energies' mean size. The film is taken to be this form of the crystal, though it may grow in another, or be amorphous.", "method": "Plane-wave PAW DFT in our DFT code. rev-vdW-DF2 made the structures and vibrations, from starts that learned potentials proposed, and r²SCAN+rVV10, optB88-vdW and RPBE are single points on those structures. optB88-vdW is close kin to rev-vdW-DF2, so their agreement shows little. RPBE has no dispersion, so it binds large fragments too weakly, to the slab and to each other. A star marks what is adsorbed. Energies are electronic, with no zero-point energy unless they say so. PET-MAD ran with D3 dispersion. The slab is Rh48Si48, with its lowest 48 atoms held, in a cell of 1.58 nm² by 27.5 Å, with a dipole correction. Its k-mesh is 2×2 shifted for structures and 2×2 shifted for energies, which are extrapolated from a Gaussian smearing of 0.2 eV. Each energy had a search for lower electronic states. rev-vdW-DF2's also tested for a magnet, and the other methods have spin only where it found one. In a bond or a structure the slab's atoms are marked (s) and the layer's (l), and z is from the slab's highest atom under the layer alone. Atoms count as bonded within 1.22 times the sum of their covalent radii plus 0.1 Å, and hollows of different stacking aren't told apart. The layer serves as the surface. Its atoms stay near their places in the lowest arrangement found in which all touch the slab, and none of the slab's moves by over about 1.8 Å. Each energy is taken against that layer alone. Whatever the equation names is added to the whole layer. Whether such a layer would form, or last at a process's temperature, isn't tested here.", "the_layer_alone_in_rev-vdW-DF2": {"copies_by_their_bonds": {"Rh to 4 Rh and 2 Si": 8, "Rh to 1 Rh and 2 Si": 8, "Rh to 1 Si": 8, "Rh to 1 Rh and 1 Si": 8}, "contacts_of_bonding_length_between_copies": {"Rh–Rh": 96}, "it_rebuilds_the_face": "It moves atoms of the slab by up to about 0.8 Å."}, "known_errors": ["Against 9 binding energies of H, O and small molecules on Ru, Rh and Ir, derived from measurements, the mean absolute error was 0.33 eV (29% of the mean size) in rev-vdW-DF2, 0.49 (43%) in r²SCAN+rVV10, 0.33 (29%) in optB88-vdW and 0.29 (25%) in RPBE. In rev-vdW-DF2, all of them were too strong. RPBE's error is mostly that of NH₃ and two alkanes, which it binds too weakly or not at all. In rev-vdW-DF2, 7 differences between them of over 0.2 eV (0.61 on average) were 25% off, and 100% had the right sign. So rev-vdW-DF2 missed our pass mark (0.2 eV and 25%, with differences under 50% off and 85% right in sign). Trends between faces are barely tested. No measured case had a halogen, a precursor or a large ligand, or was on Mo or a compound.", "That check is of clean faces. Among spectators only two values were checked, water's binding among O on Ru and CO's barrier to burning among O on Rh (with 0.44 of a layer, against the measured 0.5), and the mean absolute error was 0.18 eV (20% of the mean size) in rev-vdW-DF2, 0.33 (37%) in r²SCAN+rVV10, 0.18 (21%) in optB88-vdW and 0.27 (30%) in RPBE. These are too few for a pass.", "A lower arrangement may exist. A fragment that is no step's reactant has seldom had such a start.", "Of 161 random states and tops on covered faces, a search twice as long from another seed found one lower by over 0.1 eV for 29 (18%), by 1.12 eV at most, and only a higher one for 25. It found one for 1 of the 2 that had none.", "In 14 random cases with no spin in the narrower cells, VASP's r²SCAN+rVV10 gave the saddles' heights over their two ends within 0.008 eV of this program's on average (1.0% of their mean size), and 0.04 eV at worst."], "search": "The learned potential PET-MAD relaxed 112 starts. The starts brought the free molecule down onto the layer, so a lower form may lie behind a barrier. Another learned potential relaxed the lowest again, with more starts. DFT relaxed 2 of the proposed structures.", "outcome": "No minimum was found in which it and the layer both stay whole. In rev-vdW-DF2 the lowest of the starts that broke gave SiI* + 2 H* + I*.", "run_times": ["a search for a fragment's layers with the learned potential PET-MAD (132 atoms): 3,037 s on 16 vCPUs (AMD EPYC).", "anneals by molecular dynamics, and relaxations with a learned potential, and not DFT (128 atoms): 124 s on one shared H100.", "relaxations with a learned potential, and not DFT, 2 runs (128 to 133 atoms): 2 to 41 s each on one shared H100.", "rev-vdW-DF2 relaxation of a slab in our DFT code, 6 runs (128 to 133 atoms): 249 to 1,660 s each on 16 vCPUs (AMD EPYC, Intel Xeon).", "rev-vdW-DF2 single point on a slab in our DFT code, with a search for lower electronic states, 3 runs (128 atoms): 83 to 653 s each on 16 vCPUs (AMD EPYC, Intel Xeon).", "a search for a fragment's poses with the learned potential PET-MAD (133 atoms): 1,280 s on 16 vCPUs (Intel Xeon).", "r²SCAN+rVV10 single point on a slab in our DFT code, with a search for lower electronic states (128 atoms): 228 s on 16 vCPUs (AMD EPYC).", "optB88-vdW single point on a slab in our DFT code, with a search for lower electronic states (128 atoms): 60 s on 16 vCPUs (AMD EPYC).", "RPBE single point on a slab in our DFT code, with a search for lower electronic states (128 atoms): 65 s on 16 vCPUs (Intel Xeon)."]}